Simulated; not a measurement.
{"formula": "Sc2TeS", "space_group": "P6_3/mmc", "property": "band gap", "method": {"name": "HSE06, without phonons or spin–orbit coupling, but for the values that name the coupling", "program": "dft", "known_error": "In our tests HSE06 closed several narrow gaps, of up to 0.3 eV, and an optical one of 0.75 eV. A zero can also be false where the real crystal has a lower symmetry."}, "notes": ["The calculation keeps the crystal's symmetry, so it could miss a gap that needs orbitals or charges to order, or atoms to pair."], "caution": "The crystal's structure or ground state is in some doubt; see the notes after the results.", "structure": {"cell": {"a": 3.851, "c": 13.104}, "sites": [["Sc", "4f", "1/3", "2/3", 0.6012], ["Te", "2c", "1/3", "2/3", 0.25], ["S", "2a", 0, 0, 0]], "relaxed_in": "r²SCAN", "starting_structure": "a guess, made by putting other elements into another crystal's structure, and relaxing or resizing it with learned potentials"}, "values": {"band_gap_eV": 0.0, "band_gap_with_spin_orbit_eV": 0.0}, "ground_state": {"method": "r²SCAN", "program": "dft", "energy_above_hull_meV_per_atom": 0, "band_gap_eV": 0.0, "band_gap_with_spin_orbit_eV": 0.0, "magnetic_order": "none"}, "notes_on_the_results": {"notes": ["When HSE06 is made self-consistent with spin–orbit coupling, there is still no gap.", "The remaining notes are on the crystal's structure and ground state.", "Learned potentials relaxed some other structures of this formula and put them higher, and DFT didn't calculate them, so one may still be lower."]}, "run_times": {"this_property": ["HSE06 single point with band energies (8 atoms, 98 k-points, bands at 10 k-points): 1.7 min on 16 vCPUs (AMD EPYC).", "r²SCAN+SOC single point with band energies (8 atoms, 243 k-points, with a search for the band edges over many further k-points): 11 s on 16 vCPUs (AMD EPYC).", "HSE06+SOC single point with band energies (8 atoms, 98 k-points, bands at 4 k-points): 6.0 min on 16 vCPUs (AMD EPYC).", "Together these used 2.1 vCPU-hours."]}}